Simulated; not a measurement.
{"formula": "ScAg4In", "space_group": "P6/mmm", "property": "electric field gradients and quadrupole couplings", "method": {"name": "r²SCAN", "program": "dft", "known_error": "In our tests on 74 crystals, 83 quadrupole couplings of various elements lay typically 10% from the measured ones, and within 25% four times in five, though small ones can be far off."}, "notes": ["The gradients are for atoms at rest. Vzz is the tensor's principal value of largest size. A coupling is the size of eQVzz/h, for the isotope's tabulated quadrupole moment Q (Stone, IAEA, INDC(NDS)-0833, 2021).", "Spin–orbit coupling is left out, which can move the gradients at and beside In. In our tests it moved some heavy elements' by next to nothing, and Bi's in Bi₂Se₃ by over half."], "caution": "Some of these results are doubtful; see the notes after them.", "values": {"sites": {"Sc": {"Vzz_1e21_V_per_m2": -2.58, "asymmetry": 0.0, "isotope": "45Sc", "quadrupole_coupling_size_MHz": 13.7, "highest_NQR_line_MHz": 2.94}, "Ag": {"Vzz_1e21_V_per_m2": 4.04, "asymmetry": 0.0}, "In": {"Vzz_1e21_V_per_m2": -14.6, "asymmetry": 0.0, "Vzz_axis": "along c (towards a neighbouring Sc)", "isotope": "115In", "quadrupole_coupling_size_MHz": 272, "highest_NQR_line_MHz": 45.3}}}, "structure": {"cell": {"a": 4.716, "c": 5.989}, "sites": [["Sc", "1a", 0, 0, 0], ["Ag", "4h", "1/3", "2/3", 0.2462], ["In", "1b", 0, 0, 0.5]], "relaxed_in": "r²SCAN", "starting_structure": "a calculated one from the Alexandria database"}, "ground_state": {"method": "r²SCAN", "program": "dft", "energy_above_hull_meV_per_atom": 94, "magnetic_order": "none"}, "notes_on_the_results": {"notes": ["By Löwdin's projections, In's p orbital along the axis of Vzz holds 1.08 electrons, and the two across it 0.89 each on average. These counts move charge from anions to cations, so they compare only between sites with like neighbours, and to about 0.03 electron. In our tests an imbalance of under 0.2 electron followed the gradient poorly.", "At Sc and Ag, a coarser mesh of k-points may change the gradient by up to a quarter, or by 0.04 × 10²¹ V/m² where it is small.", "The remaining notes are on the crystal's structure and ground state.", "Another structure of this formula, one built by analogy with a form of ScCu₄In, in space group F-43m, lies 6 meV per atom below the crystal."]}, "run_times": {"this_property": ["r²SCAN single point with electric field gradients, 2 runs (6 atoms): 27 s (2,156 k-points) and 52 s (4,046 k-points) on 4 vCPUs (Intel Xeon).", "r²SCAN single point (6 atoms, 1,089 k-points): 26 s on 4 vCPUs (Intel Xeon).", "Together these used 7.0 vCPU-minutes."]}}